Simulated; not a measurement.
{"material": "amorphous Si₈₇Al₁₃ oxynitride with 76% N", "nominal_atomic_percent": {"Al": 5.41, "N": 44.36, "O": 14.01, "Si": 36.22}, "how_its_cells_were_made": "The learned potential PET-MAD-S 1.6 cooled 6 melts of about 102 atoms (starting temperature 3700 to 4200 K) at 82 to 92 K/ps, with its pressure corrected to DFT's, to 45% of their starting temperature, and then to 300 K in a few ps. VASP, in r²SCAN+rVV10 without spin, then relaxed each glass's atoms and volume at 0 K. Springs kept the hot anions from pairing. So fast a quench leaves more disorder than a real glass has, and the composition may really crystallise or unmix.", "cell": "Number 5 of 6. One cell's values scatter about the glass's.", "atoms_in_the_cell": {"Al": 5, "N": 45, "O": 14, "Si": 37}, "structure": {"method": "A learned potential's quench, last relaxed in r²SCAN+rVV10 by our DFT code.", "cubic_cell_side_angstrom": 10.426, "positions_angstrom": {"Al": [[10.0, 9.7, 6.27], [2.81, 4.54, 1.94], [5.24, 3.6, 8.8], [0.21, 4.79, 6.85], [2.68, 5.1, 5.93]], "N": [[4.66, 9.32, 0.13], [8.59, 5.62, 0.0], [9.69, 2.53, 0.98], [6.43, 8.98, 1.81], [10.02, 9.66, 4.39], [2.71, 0.27, 9.19], [6.64, 1.39, 1.43], [5.67, 5.17, 4.43], [1.9, 5.9, 2.84], [9.21, 3.57, 7.21], [7.42, 3.65, 1.83], [9.73, 4.81, 2.69], [8.59, 8.51, 6.35], [0.99, 4.81, 5.23], [1.56, 0.2, 2.33], [2.3, 8.54, 4.04], [0.83, 6.93, 9.87], [6.62, 4.75, 8.59], [0.19, 1.62, 8.68], [0.27, 8.18, 2.14], [3.43, 3.24, 9.13], [8.06, 7.89, 3.73], [2.03, 5.33, 7.76], [4.71, 4.17, 1.96], [8.99, 10.36, 1.94], [2.99, 7.94, 1.42], [2.86, 7.79, 8.94], [7.03, 6.07, 2.04], [5.39, 0.48, 5.83], [10.02, 6.3, 7.84], [5.18, 9.2, 8.18], [1.61, 3.15, 2.39], [5.93, 8.23, 5.48], [7.31, 9.97, 9.93], [2.36, 1.19, 4.5], [0.45, 4.18, 9.62], [3.64, 6.62, 5.58], [6.39, 3.19, 6.36], [5.12, 7.2, 3.06], [3.64, 3.58, 5.55], [5.46, 1.71, 8.58], [4.43, 10.12, 3.14], [7.41, 0.08, 4.27], [8.09, 2.31, 9.63], [5.6, 2.33, 3.83]], "O": [[7.71, 7.28, 8.47], [2.78, 5.36, 0.14], [7.5, 0.84, 7.47], [3.31, 1.42, 7.04], [7.87, 5.71, 6.39], [0.55, 9.62, 7.74], [6.07, 7.16, 10.12], [1.39, 7.64, 6.56], [3.43, 9.24, 6.25], [1.2, 2.68, 6.53], [10.34, 6.92, 4.37], [10.1, 1.93, 3.48], [9.66, 0.99, 6.12], [0.39, 9.92, 10.35]], "Si": [[1.41, 1.66, 3.18], [2.43, 7.1, 0.03], [5.56, 5.49, 2.72], [0.24, 9.79, 1.52], [8.59, 7.03, 7.14], [4.61, 8.87, 1.8], [10.34, 3.28, 2.31], [5.27, 3.61, 5.04], [2.75, 10.14, 3.6], [5.92, 2.86, 2.24], [2.17, 4.43, 9.21], [7.18, 6.13, 9.49], [5.1, 6.81, 4.81], [7.6, 4.26, 7.13], [1.87, 7.59, 2.65], [10.09, 5.76, 9.58], [7.37, 10.24, 1.24], [7.15, 1.01, 9.05], [9.03, 0.38, 3.65], [2.65, 7.98, 5.6], [0.97, 0.12, 8.98], [3.68, 9.25, 9.16], [9.75, 8.18, 3.59], [7.98, 2.38, 0.9], [7.52, 8.83, 5.06], [3.61, 1.6, 8.61], [2.64, 2.23, 5.84], [6.84, 7.62, 2.63], [8.32, 5.1, 1.67], [5.7, 0.61, 4.12], [10.16, 2.14, 7.08], [1.4, 7.03, 8.11], [6.16, 1.55, 6.87], [5.03, 9.33, 6.5], [9.87, 2.73, 9.71], [6.03, 8.79, 9.65], [0.53, 5.52, 3.82]]}}, "density": {"method": "The volume that VASP's r²SCAN+rVV10 gave after the learned potential's quench.", "known_error": "It was 4% from the measured density (root mean square) in 45 oxide glasses and dense films.", "g_per_cm3": 2.97}, "thermal_conductivity": {"method": "Calculated by the harmonic theory of Allen and Feldman, in r²SCAN+rVV10 without spin, by our plane-wave PAW DFT code. That relaxed the cell's atoms again at its volume, to 0.003 eV/Å, and found its force constants by perturbation theory, at 500 eV and Γ. They were interpolated to 4×4×4 wavevectors, with the long-ranged forces of the Born charges. A mode's diffusivity sums its couplings to the others by the heat flux, and we gave that sum's delta function a Gaussian's standard deviation of 1.8 meV, which is four spacings of the lower half of the modes. The modes have Bose–Einstein statistics, and the structure is frozen at every temperature. Anharmonicity, the long free paths of sound waves, any electrons' heat and a film's interfaces are left out.", "known_error": "It usually reads low, and it failed its check on films. For about 55 bulk oxide glasses at room temperature, it gave a median 0.8 of the measured value, and 0.65 to 1.1 for eight in ten. About a quarter of those were measured as diffusivities, which we multiplied by our own heat capacities. For 19 oxide and nitride films the median was 0.8 too, but that range was 0.5 to 1.6, and it predicted the changes between one laboratory's films no better than assuming none. In–Zn and In–Ga–Zn oxides read 0.45 to 0.75, and no oxide of Hf or Zr could be checked. Other temperatures are nearly unchecked, and the cold values can be much lower still, as Si₃N₄'s was at 100 K.", "cautions": ["Some of these results are doubtful; see the notes after them."], "at_300_k_w_per_m_k": 1.38, "along_x_y_and_z_at_300_k_w_per_m_k": [1.37, 1.46, 1.32], "by_temperature_w_per_m_k": {"100 K": 0.508, "150 K": 0.821, "200 K": 1.06, "250 K": 1.24, "300 K": 1.38, "400 K": 1.57, "500 K": 1.68, "600 K": 1.75}, "notes_on_the_results": {"cautions": ["In this cell, halving or doubling the Gaussian changes the value at 100 K by 15%."]}}, "dielectric_response": {"method": "Perturbation theory in r²SCAN+rVV10 by our DFT code, on a shifted 2×2×2 mesh, with the ions' part from the harmonic modes at Γ. One soft mode can dominate that part in a cell.", "known_error": "These weren't themselves checked against measurements. In 356 oxide cells both constants were a median 2% above those of a method in VASP, whose static constant erred by about 25% against measured oxides. That one was 1.6 to 1.8 times too high for five of nine films with much La or Zr, and only 0.4 to 0.6 of the four highest measured constants, those of Nb₂O₅, SrTa₂O₆, LaLuO₃ and a bismuth borate.", "electronic_dielectric_constant": 3.74, "static_dielectric_constant": 8.23, "mean_born_charges_e": {"Al": 2.8, "N": -2.38, "O": -2.0, "Si": 3.27}}, "run_times": ["r²SCAN+rVV10 relaxation, perturbation theory with a field and Allen–Feldman sums in our DFT code (101 atoms): 339 s on 16 vCPUs (AMD EPYC)."]}